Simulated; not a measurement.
{"formula": "Ca2Ag2In3", "space_group": "C2/m", "property": "Bader charges", "method": {"name": "r²SCAN, with Bader's analysis of the density", "program": "our DFT code", "known_error": "In our tests on over 100 crystals, our DFT code's and VASP's mean charges of an element differed by 0.01 e in the median, and by about 0.3 e at most, in perchlorates, where our DFT code's match a calculation with all the electrons."}, "notes": ["Sites are numbered by element in the order of the structure's list, and are given only where an element's atoms differ by 0.05 e or more.", "A Bader charge is not an oxidation state: in a salt it's usually smaller, and in an alloy it also counts how the atoms share the space.", "Our own script averages the atoms' charges, and gives any maximum of the density on a bond between two like atoms of a non-metal or metalloid to those atoms.", "Electrons between the atoms, as in an electride, count as an atom's unless the density has a maximum there."], "values": {"mean_charges_e": {"Ca": 1.37, "Ag": -0.86, "In": -0.34}, "charges_of_unlike_sites_e": {"In1": -0.43, "In2": -0.3}, "mean_basin_volumes_Å3": {"Ca": 15.7, "Ag": 26.9, "In": 29.1}}, "structure": {"cell": {"a": 10.968, "b": 4.601, "c": 7.591, "beta": 115.78}, "sites": [["Ca", "4i", 0.3536, 0, 0.2201], ["Ag", "4i", 0.3626, 0, 0.7911], ["In", "2a", 0, 0, 0], ["In", "4i", 0.1204, 0, 0.4443]], "relaxed_in": "r²SCAN", "starting_structure": "a calculated one from the Alexandria database"}, "ground_state": {"method": "r²SCAN", "program": "our DFT code", "energy_above_hull_meV_per_atom": 62, "magnetic_order": "none"}, "run_times": {"this_property": ["Our DFT code, r²SCAN single point with Bader charges (7 atoms, 525 k-points): 11 s on 16 vCPUs (AMD EPYC)."]}}